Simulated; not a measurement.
{"material": "Zr(0001) on TiSi(110) (FeB structure)", "family": "metal films on ceramics with which they would react", "design": {"metal": "Zr(0001)", "substrate": "TiSi(110)"}, "interface": "Zr(0001) on TiSi(110) (FeB structure)", "metal_structure": "hcp", "model": "A clean film on a clean face, at 0 K. It is strained to a common cell with at least six of its atoms to a layer, and never to a smaller one or a multiple of that, even where the two lattices match, so it usually meets the face at many different sites. The work of adhesion is the work to part them, or twice the metal's surface energy if that is less. The contact angle follows from it by the Young–Dupré equation.", "method": "r²SCAN+rVV10 with PAW at 450 eV, in the DFT code. The learned potential PET-MAD searched for the face's reconstruction and the film's placing, and DFT relaxed the lowest that it found, with the ceramic's lower half held and the film's outer layers rigid. There is no dipole correction. The metal's surface energy is for the film's own strain, by r²SCAN+rVV10, with its own PAW datasets and a smooth cutoff centred on 300 eV. The crystal was strained in the plane as the film is, and its planes' spacing was relaxed. A slab of eight such planes, with one cell in the plane and so no room to reconstruct, was relaxed along its normal, and counted from that crystal. Left free, its planes had moved sideways by under 0.5 Å. With no strain that method gives 1.95 J/m², against 1.95 at 450 eV in the DFT code. Each material's crystal, the ceramic's surface energy and an insulator's band edges were calculated once beforehand, and aren't among this design's timed runs. The crystals and edges are from the DFT code, and a surface energy whose method isn't given above is from the DFT code.", "check_against_measurements": {"summary": "This method failed its check. On 45 pairs that would react, changes in the work of adhesion were 1.3 J/m² from those of liquid drops, mostly read at second hand, where 0.45 was allowed and predicting none gives 0.94. Under half of the large changes had the right sign. The drops' works were divided by 0.78, for temperature. A real drop lies on the products of its reaction, while this film lies on the unreacted crystal. The angle was not scored, and the height and any barrier are unchecked.", "properties": {}}, "caution": "Some of these results are doubtful; see the notes after them.", "work_of_adhesion_J_per_m2": 3.23, "work_to_part_J_per_m2": 3.23, "work_to_part_before_sides_relax_J_per_m2": 4.07, "work_to_part_by_PET_MAD_J_per_m2": 3.0, "given_back_as_sides_relax_J_per_m2": {"film": 0.65, "ceramic": 0.19}, "contact_angle_degrees": 44, "metal_surface_energy_J_per_m2": 1.88, "ceramic_surface_energy_mean_of_both_faces_J_per_m2": 2.13, "first_layer_above_highest_ceramic_atom_angstrom": 1.39, "first_layer_to_nearest_ceramic_atom": {"Zr–Ti": {"least_angstrom": 2.6, "mean_angstrom": 2.98, "film_atoms": 15, "film_atoms_near_the_least": 5, "near_means_within_angstrom": 0.35}, "Zr–Si": {"least_angstrom": 2.55, "mean_angstrom": 2.74, "film_atoms": 15, "film_atoms_near_the_least": 13, "near_means_within_angstrom": 0.35}}, "in_the_top_angstrom_of_a_cell_of_the_bare_face": "2 Ti and 2 Si", "area_angstrom2": 148.2, "film_principal_strains": [0.0621, 0.0271], "angle_as_laid_between_film_shortest_in_plane_bond_and_face_shortest_repeat_degrees": 0.0, "k_mesh": [3, 2, 1], "crystals": ["TiSi is indexed in Pnma, with a = 6.490 Å, b = 3.627 Å, c = 4.982 Å, as DFT relaxed it. It started from the Materials Project's entry mp-7092, which PET-MAD relaxed first."], "structure_relaxed_by_PET_MAD": {"cell_angstrom": [[0.0, -9.964, 0.0], [14.871, -4.982, 0.0], [0.0, 0.0, 28.997]], "elements": ["Ti", "Ti", "Ti", "Ti", "Si", "Si", "Si", "Si", "Si", "Si", "Si", "Si", "Ti", "Ti", "Ti", "Ti", "Ti", "Ti", "Ti", "Ti", "Si", "Si", "Si", "Si", "Si", "Si", "Si", "Si", "Ti", "Ti", "Ti", "Ti", "Ti", "Ti", "Ti", "Ti", "Si", "Si", "Si", "Si", "Si", "Si", "Si", "Si", "Ti", "Ti", "Ti", "Ti", "Ti", "Ti", "Ti", "Ti", "Si", "Si", "Si", "Si", "Si", "Si", "Si", "Si", "Ti", "Ti", "Ti", "Ti", "Ti", "Ti", "Ti", "Ti", "Si", "Si", "Si", "Si", "Si", "Si", "Si", "Si", "Ti", "Ti", "Ti", "Ti", "Ti", "Ti", "Ti", "Ti", "Si", "Si", "Si", "Si", "Si", "Si", "Si", "Si", "Ti", "Ti", "Ti", "Ti", "Zr", "Zr", "Zr", "Zr", "Zr", "Zr", "Zr", "Zr", "Zr", "Zr", "Zr", "Zr", "Zr", "Zr", "Zr", "Zr", "Zr", "Zr", "Zr", "Zr", "Zr", "Zr", "Zr", "Zr", "Zr", "Zr", "Zr", "Zr", "Zr", "Zr", "Zr", "Zr", "Zr", "Zr", "Zr", "Zr", "Zr", "Zr", "Zr", "Zr", "Zr", "Zr", "Zr", "Zr", "Zr", "Zr", "Zr", "Zr", "Zr", "Zr", "Zr", "Zr", "Zr", "Zr", "Zr", "Zr", "Zr", "Zr", "Zr", "Zr"], "positions_angstrom": [[3.252, -9.427, 5.5], [3.252, -4.445, 5.5], [10.687, -9.427, 5.5], [10.687, -4.445, 5.5], [4.093, -6.93, 5.557], [4.093, -1.948, 5.557], [11.528, -6.93, 5.557], [11.528, -11.912, 5.557], [0.8, -9.221, 5.789], [0.8, -4.239, 5.789], [8.236, -9.221, 5.789], [8.236, -4.239, 5.789], [1.609, -6.839, 6.436], [1.609, -1.857, 6.436], [9.044, -6.839, 6.436], [9.044, -11.821, 6.436], [6.122, -8.086, 6.877], [6.122, -3.104, 6.877], [13.557, -8.086, 6.877], [13.557, -13.067, 6.877], [6.848, -5.654, 7.066], [6.848, -10.636, 7.066], [14.283, -5.654, 7.066], [14.283, -10.636, 7.066], [3.682, -8.139, 7.554], [3.682, -3.157, 7.554], [11.118, -8.139, 7.554], [11.118, -13.12, 7.554], [4.425, -5.592, 7.901], [4.425, -10.574, 7.901], [11.86, -5.592, 7.901], [11.86, -10.574, 7.901], [1.548, -9.319, 8.375], [1.548, -4.337, 8.375], [8.983, -9.319, 8.375], [8.983, -4.337, 8.375], [2.307, -6.729, 8.849], [2.307, -1.748, 8.849], [9.743, -6.729, 8.849], [9.743, -11.711, 8.849], [6.536, -9.242, 9.093], [6.536, -4.26, 9.093], [13.971, -9.242, 9.093], [13.971, -14.224, 9.093], [7.283, -6.833, 9.51], [7.283, -11.814, 9.51], [14.718, -6.833, 9.51], [14.718, -11.814, 9.51], [4.426, -8.109, 10.03], [4.43, -3.134, 10.047], [11.863, -8.092, 10.02], [11.86, -13.059, 10.005], [5.158, -5.665, 10.418], [5.177, -10.682, 10.416], [12.584, -5.655, 10.375], [12.605, -10.662, 10.431], [1.912, -8.217, 10.61], [1.984, -3.229, 10.708], [9.386, -8.224, 10.639], [9.4, -3.223, 10.675], [2.745, -5.63, 11.193], [2.732, -10.597, 11.144], [10.163, -5.63, 11.173], [10.155, -10.598, 11.129], [7.284, -9.36, 11.588], [7.283, -4.364, 11.516], [14.708, -9.328, 11.55], [14.672, -14.264, 11.616], [0.575, -6.777, 11.975], [0.556, -1.766, 11.92], [8.005, -6.82, 11.92], [8.033, -11.76, 12.012], [4.895, -9.296, 12.354], [4.904, -4.305, 12.474], [12.268, -9.227, 12.323], [12.217, -4.234, 12.286], [5.611, -6.889, 12.628], [5.586, -1.862, 12.718], [12.933, -6.755, 12.604], [13.008, -11.765, 12.773], [2.736, -8.104, 12.887], [2.646, -3.132, 13.251], [10.116, -8.036, 13.03], [10.131, -13.04, 13.132], [3.605, -5.813, 13.82], [3.443, -10.583, 13.656], [10.85, -5.648, 13.856], [10.765, -10.531, 13.632], [0.425, -8.076, 14.082], [-0.025, -3.063, 13.793], [7.595, -8.143, 13.976], [7.678, -3.249, 13.845], [1.093, -5.466, 14.062], [0.933, -0.62, 14.064], [8.323, -5.681, 14.052], [8.341, -10.747, 14.406], [17.748, -22.856, 15.713], [18.088, -16.359, 16.136], [20.571, -24.559, 15.149], [18.066, -19.659, 16.246], [20.786, -18.021, 15.743], [25.862, -16.536, 16.043], [20.799, -21.392, 15.655], [24.329, -19.052, 15.914], [27.653, -18.835, 14.924], [24.49, -23.127, 15.803], [27.593, -21.602, 15.682], [15.266, -14.831, 16.53], [27.785, -24.432, 15.006], [15.545, -18.13, 16.261], [14.796, -21.562, 16.303], [16.459, -23.06, 18.525], [16.351, -16.535, 18.68], [19.405, -14.676, 18.261], [16.209, -19.87, 18.604], [19.35, -18.008, 18.487], [22.4, -16.278, 17.752], [19.35, -21.447, 18.372], [22.155, -19.712, 18.199], [25.062, -17.993, 18.555], [22.237, -23.036, 18.214], [25.152, -21.323, 18.315], [27.861, -19.513, 18.253], [25.173, -24.601, 18.388], [28.057, -23.046, 18.29], [27.892, -26.287, 18.487], [18.132, -23.038, 20.928], [18.132, -16.396, 20.928], [21.106, -24.699, 20.928], [18.132, -19.717, 20.928], [21.106, -18.056, 20.928], [24.08, -16.396, 20.928], [21.106, -21.378, 20.928], [24.08, -19.717, 20.928], [27.054, -18.056, 20.928], [24.08, -23.038, 20.928], [27.054, -21.378, 20.928], [15.157, -14.735, 20.928], [27.054, -24.699, 20.928], [15.157, -18.056, 20.928], [15.157, -21.378, 20.928], [16.149, -23.038, 23.497], [16.149, -16.396, 23.497], [19.123, -14.735, 23.497], [16.149, -19.717, 23.497], [19.123, -18.056, 23.497], [22.097, -16.396, 23.497], [19.123, -21.378, 23.497], [22.097, -19.717, 23.497], [25.071, -18.056, 23.497], [22.097, -23.038, 23.497], [25.071, -21.378, 23.497], [28.045, -19.717, 23.497], [25.071, -24.699, 23.497], [28.045, -23.038, 23.497], [28.045, -26.359, 23.497]]}, "structure_relaxed_by_DFT": {"cell_angstrom": [[0.0, -9.964, 0.0], [14.871, -4.982, 0.0], [0.0, 0.0, 28.997]], "elements": ["Ti", "Ti", "Ti", "Ti", "Si", "Si", "Si", "Si", "Si", "Si", "Si", "Si", "Ti", "Ti", "Ti", "Ti", "Ti", "Ti", "Ti", "Ti", "Si", "Si", "Si", "Si", "Si", "Si", "Si", "Si", "Ti", "Ti", "Ti", "Ti", "Ti", "Ti", "Ti", "Ti", "Si", "Si", "Si", "Si", "Si", "Si", "Si", "Si", "Ti", "Ti", "Ti", "Ti", "Ti", "Ti", "Ti", "Ti", "Si", "Si", "Si", "Si", "Si", "Si", "Si", "Si", "Ti", "Ti", "Ti", "Ti", "Ti", "Ti", "Ti", "Ti", "Si", "Si", "Si", "Si", "Si", "Si", "Si", "Si", "Ti", "Ti", "Ti", "Ti", "Ti", "Ti", "Ti", "Ti", "Si", "Si", "Si", "Si", "Si", "Si", "Si", "Si", "Ti", "Ti", "Ti", "Ti", "Zr", "Zr", "Zr", "Zr", "Zr", "Zr", "Zr", "Zr", "Zr", "Zr", "Zr", "Zr", "Zr", "Zr", "Zr", "Zr", "Zr", "Zr", "Zr", "Zr", "Zr", "Zr", "Zr", "Zr", "Zr", "Zr", "Zr", "Zr", "Zr", "Zr", "Zr", "Zr", "Zr", "Zr", "Zr", "Zr", "Zr", "Zr", "Zr", "Zr", "Zr", "Zr", "Zr", "Zr", "Zr", "Zr", "Zr", "Zr", "Zr", "Zr", "Zr", "Zr", "Zr", "Zr", "Zr", "Zr", "Zr", "Zr", "Zr", "Zr"], "positions_angstrom": [[3.252, -9.427, 5.5], [3.252, -4.445, 5.5], [10.687, -9.427, 5.5], [10.687, -4.445, 5.5], [4.093, -6.93, 5.557], [4.093, -1.948, 5.557], [11.528, -6.93, 5.557], [11.528, -11.912, 5.557], [0.8, -9.221, 5.789], [0.8, -4.239, 5.789], [8.236, -9.221, 5.789], [8.236, -4.239, 5.789], [1.609, -6.839, 6.436], [1.609, -1.857, 6.436], [9.044, -6.839, 6.436], [9.044, -11.821, 6.436], [6.122, -8.086, 6.877], [6.122, -3.104, 6.877], [13.557, -8.086, 6.877], [13.557, -13.067, 6.877], [6.848, -5.654, 7.066], [6.848, -10.636, 7.066], [14.283, -5.654, 7.066], [14.283, -10.636, 7.066], [3.682, -8.139, 7.554], [3.682, -3.157, 7.554], [11.118, -8.139, 7.554], [11.118, -13.12, 7.554], [4.425, -5.592, 7.901], [4.425, -10.574, 7.901], [11.86, -5.592, 7.901], [11.86, -10.574, 7.901], [1.548, -9.319, 8.375], [1.548, -4.337, 8.375], [8.983, -9.319, 8.375], [8.983, -4.337, 8.375], [2.307, -6.729, 8.849], [2.307, -1.748, 8.849], [9.743, -6.729, 8.849], [9.743, -11.711, 8.849], [6.536, -9.242, 9.093], [6.536, -4.26, 9.093], [13.971, -9.242, 9.093], [13.971, -14.224, 9.093], [7.283, -6.833, 9.51], [7.283, -11.814, 9.51], [14.718, -6.833, 9.51], [14.718, -11.814, 9.51], [4.42, -8.106, 10.015], [4.423, -3.143, 10.04], [11.852, -8.093, 10.008], [11.854, -13.065, 9.989], [5.168, -5.666, 10.424], [5.171, -10.691, 10.4], [12.579, -5.652, 10.371], [12.596, -10.668, 10.41], [1.91, -8.218, 10.618], [1.965, -3.232, 10.709], [9.365, -8.23, 10.642], [9.389, -3.225, 10.677], [2.738, -5.637, 11.18], [2.71, -10.604, 11.125], [10.142, -5.636, 11.171], [10.14, -10.604, 11.114], [7.254, -9.36, 11.604], [7.278, -4.373, 11.528], [14.682, -9.336, 11.544], [14.644, -14.264, 11.608], [0.568, -6.781, 11.97], [0.529, -1.769, 11.907], [7.988, -6.824, 11.92], [8.023, -11.766, 12.01], [4.843, -9.307, 12.328], [4.887, -4.321, 12.483], [12.236, -9.229, 12.301], [12.18, -4.241, 12.278], [5.577, -6.918, 12.617], [5.57, -1.873, 12.677], [12.9, -6.77, 12.58], [12.982, -11.768, 12.723], [2.691, -8.135, 12.925], [2.623, -3.147, 13.25], [10.097, -8.036, 13.04], [10.089, -13.05, 13.139], [3.57, -5.819, 13.804], [3.419, -10.657, 13.614], [10.83, -5.644, 13.845], [10.738, -10.544, 13.617], [0.329, -8.066, 14.049], [-0.049, -3.061, 13.772], [7.59, -8.148, 13.987], [7.605, -3.255, 13.855], [1.064, -5.473, 14.06], [0.905, -0.624, 14.042], [8.323, -5.694, 14.046], [8.281, -10.728, 14.39], [17.716, -22.795, 15.696], [17.949, -16.196, 16.17], [20.486, -24.499, 15.095], [18.06, -19.627, 16.215], [20.701, -17.735, 15.731], [25.811, -16.473, 16.043], [20.747, -21.293, 15.573], [24.218, -18.983, 15.919], [27.534, -18.756, 14.948], [24.57, -23.124, 15.742], [27.602, -21.611, 15.608], [15.194, -14.821, 16.461], [27.8, -24.467, 15.001], [15.552, -18.095, 16.214], [14.727, -21.596, 16.288], [16.573, -23.084, 18.4], [16.195, -16.541, 18.628], [19.525, -14.686, 18.199], [16.122, -19.886, 18.5], [19.329, -17.941, 18.418], [22.466, -16.261, 17.796], [19.378, -21.485, 18.3], [22.066, -19.633, 18.19], [25.097, -17.969, 18.5], [22.264, -22.99, 18.133], [25.115, -21.321, 18.283], [27.838, -19.559, 18.238], [25.161, -24.555, 18.33], [28.013, -23.011, 18.232], [27.939, -26.327, 18.466], [18.126, -23.019, 20.837], [18.126, -16.376, 20.837], [21.1, -24.679, 20.837], [18.126, -19.697, 20.837], [21.1, -18.037, 20.837], [24.074, -16.376, 20.837], [21.1, -21.358, 20.837], [24.074, -19.697, 20.837], [27.048, -18.037, 20.837], [24.074, -23.019, 20.837], [27.048, -21.358, 20.837], [15.152, -14.716, 20.837], [27.048, -24.679, 20.837], [15.152, -18.037, 20.837], [15.152, -21.358, 20.837], [16.143, -23.019, 23.406], [16.143, -16.376, 23.406], [19.117, -14.716, 23.406], [16.143, -19.697, 23.406], [19.117, -18.037, 23.406], [22.091, -16.376, 23.406], [19.117, -21.358, 23.406], [22.091, -19.697, 23.406], [25.065, -18.037, 23.406], [22.091, -23.019, 23.406], [25.065, -21.358, 23.406], [28.04, -19.697, 23.406], [25.065, -24.679, 23.406], [28.04, -23.019, 23.406], [28.04, -26.34, 23.406]]}, "notes_on_the_results": {"warnings": ["The first layer's atoms have moved sideways against one another by 0.7 Å in rms, so that layer has turned or rearranged under the rest of the film, and the results are for that structure. In PET-MAD this placing takes 3.00 J/m² to part, against a median of 3.11 for all 16.", "The ceramic's top, from which the height is taken, is at its highest Ti, and 0.40 Å above the bare face's. Of the atoms in its outer 1 Å, 2 of 8 Ti have risen by 0.19 to 0.40 Å, 2 of 8 Si have risen by 0.12 to 0.14 Å, 1 of 8 Ti has sunk by 0.13 Å and 1 of 8 Si has sunk by 0.16 Å. The rest have kept their heights within 0.1 Å.", "To fit the cell, the film's area is enlarged by over 5%. The metal's surface energy is that strained film's. The comparison with measurements used unstrained ones, so it doesn't test this one.", "The work to part, the contact angle and any cap on the work of adhesion are the strained film's too. A thick film or a drop would shed the strain, and its values would need a less strained cell.", "By PET-MAD's energies of known phases, these two would react, by 0.26 eV an atom. This is their contact before any new phase has grown."]}, "run_times": ["search of a film's placings with PET-MAD (156 atoms): 222 s on 16 vCPUs (AMD EPYC).", "r²SCAN+rVV10 relaxation of a slab, 5 runs (60 to 156 atoms): 68 to 1,276 s each on 16 vCPUs (AMD EPYC, Intel Xeon).", "r²SCAN+rVV10 relaxation of a metal's crystal and slab, 4 runs (8 atoms): 35 to 62 s each on 16 vCPUs (Intel Xeon)."]}